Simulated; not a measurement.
{"formula": "CaCuZnSn2", "space_group": "I-4m2", "property": "plasma frequency and Fermi velocity", "method": {"name": "r²SCAN", "program": "The DFT code and BoltzTraP2 26.3.1", "known_error": "In our tests on 28 metals, its plasma frequencies missed the measured ones by 13% in the median and were mostly too high, most of all in the magnets Fe and FeSn, at 1.7 and 2.6 times the measured."}, "notes": ["BoltzTraP2 interpolated the bands from 180 irreducible k-points. The sums over the Fermi surface are at 300 K, without spin–orbit coupling. The plasma frequency is Drude's, unscreened. All electrons are taken to have one mean free path λ, which isn't calculated. Correlations that make electrons heavier are left out."], "structure": {"cell": {"a": 4.386, "c": 11.561}, "sites": [["Ca", "2a", 0, 0, 0], ["Cu", "2c", 0, 0.5, 0.25], ["Zn", "2d", 0, 0.5, 0.75], ["Sn", "4e", 0, 0, 0.3784]], "relaxed_in": "r²SCAN", "starting_structure": "a calculated one from the Alexandria database"}, "values": {"plasma_frequency_eV": 4.69, "rms_fermi_velocity_1e5_m_per_s": 9.76, "resistivity_times_mean_free_path_1e-16_ohm_m2": 22.3, "lowest_plasma_frequency_eV": 3.72, "highest_plasma_frequency_eV": 5.1, "resistivity_times_mean_free_path_along_best_axis_1e-16_ohm_m2": 19.3, "resistivity_times_mean_free_path_along_worst_axis_1e-16_ohm_m2": 32.4}, "ground_state": {"method": "r²SCAN", "program": "dft", "energy_above_hull_meV_per_atom": 69, "magnetic_order": "none"}, "notes_on_the_results": {"notes": ["The plasma frequency is 5.10 eV in the ab plane and 3.72 along c, with a root mean square of 4.69. On their own k-mesh, these sums have 0.20 states per eV and atom at the Fermi level.", "The resistivity times λ is 19.3 × 10⁻¹⁶ Ω m² in the ab plane and 32.4 along c, with a harmonic mean of 22.3."]}, "run_times": {"this_property": ["r²SCAN single point with band energies, 3 runs (5 atoms, 400 k-points): from 16 s (bands at 87 k-points) to 27 s (bands at 320 k-points) on 4 vCPUs (AMD EPYC), summing to 62 s.", "BoltzTraP2, band interpolation and Boltzmann transport, 2 runs (5 atoms, 3 bands): 14 s (87 irreducible k-points) and 18 s (180 irreducible k-points) on 4 vCPUs (AMD EPYC).", "Together these used 6.3 vCPU-minutes."]}}